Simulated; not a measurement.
{"formula": "LaRh", "space_group": "Cmcm", "property": "relaxed structure and ground state", "method": {"name": "PBE+D3", "program": "dft", "in_general": "The crystal is relaxed with density functional theory in a plane-wave PAW code, using PBE+D3, with spin. That is PBE, a GGA functional, with the D3(BJ) correction for dispersion forces. DFT starts from a learned potential's guess (PET-MAD or PET-OMat) where that lies near the starting structure, and from the starting structure too where the guess goes far. A few collinear magnetic orders are tried wherever a moment survives, and the relaxation keeps the starting symmetry unless such an order lowers it. All this is at 0 K, for perfectly ordered crystals, without zero-point energy, spin–orbit coupling or a Hubbard U."}, "structure": {"cell": {"a": 3.942, "b": 11.141, "c": 4.159}, "sites": [["La", "4c", 0, 0.1398, 0.25], ["Rh", "4c", 0, 0.41, 0.25]], "relaxed_in": "PBE+D3", "starting_structure": "a calculated one from the Materials Project", "before_relaxation": {"space_group": "Cmcm", "cell": {"a": 3.965, "b": 11.485, "c": 4.148}, "sites": [["La", "4c", 0, 0.1386, 0.25], ["Rh", "4c", 0, 0.4116, 0.25]]}}, "values": {"volume_Å3_per_atom": 22.83, "density_g_per_cm3": 8.79, "formation_energy_eV_per_atom": -0.686, "band_gap_eV": 0.0, "magnetic_order": "none"}, "notes_on_the_results": {"notes": ["Relaxed LaRh: space group Cmcm, 4 atoms in the primitive cell, 22.83 Å³ per atom, 8.79 g/cm³", "Neighbours: La has 7 Rh (4 at 2.92, 1 at 3.01 and 2 at 3.23 Å) and 8 La (2 at 3.75, 4 at 3.77 and 2 at 3.94 Å). Rh has 2 Rh at 2.89 Å and 7 La (4 at 2.92, 1 at 3.01 and 2 at 3.23 Å).", "Formation energy: −0.686 eV per atom, from double hcp La (space group P6_3/mmc) and fcc Rh (space group Fm-3m).", "Magnetism: no moments. No lower state came from starting with parallel spins.", "Band gap (PBE+D3): none, so it is a metal. The density of states at the Fermi level, averaged over about 0.1 eV, is 0.44 per eV per atom."]}, "run_times": {"this_calculation": ["PBE+D3 single point, 4 runs (4 atoms): from 4 s (120 k-points, spin-polarised) to 8 s (420 k-points, spin-polarised, light settings) on 4 vCPUs (AMD EPYC), summing to 22 s.", "PBE+D3 relaxation (4 atoms, 400 k-points, 6 steps): 11 s on 4 vCPUs (AMD EPYC).", "PBE+D3 relaxation (4 atoms, 2,304 k-points, 6 steps): 33 s on 16 vCPUs (Intel Xeon).", "PBE+D3 single point with band energies (4 atoms, 480 k-points, bands at 369 k-points): 8 s on 4 vCPUs (AMD EPYC).", "s-dftd3, D3 dispersion energies at several volumes (4 atoms): 1 s on 4 vCPUs (AMD EPYC).", "Together these used 12 vCPU-minutes."]}}